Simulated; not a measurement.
{"formula": "C12H8N6O2S", "space_group": "C2/c", "property": "spin–orbit splittings at the band edges", "method": {"name": "r²SCAN with spin–orbit coupling", "program": "dft", "known_error": "In our tests on 11 semiconductors with no atom heavier than tellurium, r²SCAN's split-off energies were typically 5% under the measured ones (in Carrier and Wei, arXiv:cond-mat/0403409), while its gaps are usually too narrow, and its spin splittings have had only one test against measurement (Sakano et al., arXiv:1205.3005)."}, "notes": ["The bands, and so the gap, were made self-consistent with spin–orbit coupling, with no atom moved.", "The crystal has an inversion, which with time reversal keeps every level twofold, so no band's spins are split.", "Coordinates of k are in the reciprocal axes of the conventional cell.", "The remaining notes are on the crystal's structure and ground state.", "In a crystal of molecules, the gap in r²SCAN+rVV10 was typically 35 to 45% narrower than by G₀W₀ in our tests."], "structure": {"cell": {"a": 20.308, "b": 5.214, "c": 14.639, "beta": 130.6}, "sites": [["C", "8f", 0.0792, 0.2349, 0.1405], ["C", "8f", 0.1041, 0.2266, 0.2541], ["C", "8f", 0.1149, 0.0484, 0.1168], ["C", "8f", 0.1623, 0.0429, 0.3404], ["C", "8f", 0.1734, 0.1364, 0.7026], ["C", "8f", 0.1988, 0.1423, 0.8162], ["H", "8f", 0.034, 0.3759, 0.0742], ["H", "8f", 0.0971, 0.0456, 0.0294], ["H", "8f", 0.199, 0.2768, 0.6782], ["H", "8f", 0.2442, 0.2829, 0.8836], ["O", "8f", 0.0125, 0.3039, 0.8459], ["N", "8f", 0.0837, 0.3705, 0.3118], ["N", "8f", 0.1254, 0.2678, 0.4264], ["N", "8f", 0.1719, 0.0807, 0.4419], ["S", "4e", 0, 0.5695, 0.25]], "relaxed_in": "r²SCAN+rVV10", "starting_structure": "a measured one from the Crystallography Open Database"}, "values": {"r²SCAN_gap_without_the_coupling_eV": 3.1, "r²SCAN_gap_with_the_coupling_eV": 3.1, "valence_top_at": "near k = (0, 0.5, 0)", "conduction_bottom_at": "zone-boundary point k = (1, 0, 0)", "valence_spin_splitting_meV": 0, "valence_spin_splitting_coefficient_α_eV_Å": 0, "conduction_spin_splitting_meV": 0, "conduction_spin_splitting_coefficient_α_eV_Å": 0}, "ground_state": {"method": "r²SCAN+rVV10", "program": "dft", "energy_above_hull_meV_per_atom": 352, "magnetic_order": "none"}, "notes_on_the_results": {"notes": ["Without the coupling, neither edge is a threefold level that lies clear of the other bands, so no split-off energy is given."]}, "run_times": {"this_property": ["r²SCAN single point, 2 runs (58 atoms): 7 s (24 k-points) and 19 s (81 k-points) on 16 vCPUs.", "r²SCAN single point with band energies, 2 runs (58 atoms, 24 k-points): 9 s (bands at 14 k-points) and 39 s (bands at 36 k-points) on 16 vCPUs.", "r²SCAN+SOC single point with band energies (58 atoms, 24 k-points, with a search for the band edges over many further k-points): 27 s on 16 vCPUs (AMD EPYC).", "Together these used 27 vCPU-minutes."]}}